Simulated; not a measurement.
{"formula": "Cu3PSe2S2", "space_group": "Pmn2_1", "property": "point defect", "of": {"defect": "S vacancy"}, "method": {"name": "DD-RSH-CAM supercell at one k-point, with the atoms held where r²SCAN left them after a search in PBEsol, and corrected for its size", "program": "VASP 6.6.1, with our DFT code for the band gap and the permittivities, and pydefect 0.10.1 for the correction", "known_error": "Seven anion vacancies' levels were 0.2 eV from measured ones on average."}, "notes": ["Charges from +2 to 0 were calculated, in a supercell of 64 atoms whose images lie 11.6 Å apart. There, at one mean-value k-point, away from Γ, VASP relaxed six defect structures with PBEsol, and then, with r²SCAN, the best at each charge that the defect held. A relaxation stops, often at its first step in the second functional, once it is predicted to gain under 4 meV more in the first or 8 meV in the second, and that gain is counted. One that runs out of steps may have up to 50 meV left. The size correction (after Kumagai and Oba) uses a static permittivity of 11.4 to 11.8 by axis.", "The remaining notes are on the crystal's structure and ground state.", "r²SCAN puts Cu's and Ag's filled d levels too high, so such a compound's gap is typically 0.6 to 1.1 eV too narrow, and can close."], "caution": "Some of these results are doubtful; see the notes after them.", "values": {"host_band_gap_eV": 1.77, "stable_charges": null, "transition_levels": null}, "structure": {"cell": {"a": 7.371, "b": 6.509, "c": 6.238}, "sites": [["Cu", "2a", 0, 0.1721, 0], ["Cu", "4b", 0.2476, 0.3406, 0.4621], ["P", "2a", 0, 0.8188, 0.492], ["Se", "2a", 0, 0.1435, 0.6127], ["Se", "2a", 0, 0.8241, 0.1311], ["S", "4b", 0.2348, 0.6623, 0.6016]], "relaxed_in": "r²SCAN", "starting_structure": "a calculated one from the Materials Project"}, "ground_state": {"method": "r²SCAN", "program": "our DFT code", "energy_above_hull_meV_per_atom": 19, "magnetic_order": "none"}, "notes_on_the_results": {"notes": ["VASP then ran DD-RSH-CAM on one of the defect's structures and on the perfect cell, with the atoms held. Those are the states that were stable in r²SCAN or might become so, and the hybrid hasn't tested any other charge. The valence-band top is the perfect cell's highest level, moved by r²SCAN's step from its k-point to the true top, and the gap of 1.8 eV is DD-RSH-CAM's by our DFT code. DD-RSH-CAM's share of exact exchange falls from 100% at short range to 10% at long range, which is the inverse of the crystal's electronic permittivity, and is half way between at 0.4 Å. In our tests DD-RSH-CAM gives Cu₂O its measured gap, but makes those of CuCl, CuBr and CuI 0.5 to 0.8 eV too wide.", "The study in r²SCAN has these doubts. A separate search, for the crystal's doping limits, found this defect lower, with a formation energy at the valence-band top of 3.94 eV at a charge of −2. So which charges are stable isn't settled, nor is any level or energy that this undercuts. The hybrid ran only on its structures, so a level beside a charge of −2 isn't settled here either.", "The defect seems to be neutral at every Fermi level, with no level found in the gap. No positive state was found to be stable in the gap. No negative state was found to be stable in the gap.", "Counting from the valence-band top, the study from r²SCAN's energies, in HSE06's gap of 1.6 eV, has no level in the gap.", "At a charge of 0, its nearest P (at first 2.12 Å away) moves about 0.25 Å inwards, and its 3 nearest Cu (at first 2.25 to 2.32 Å away) move by 0.6 to 0.8 Å outwards.", "At a charge of 0, DD-RSH-CAM leaves a force of 0.7 eV/Å, net of any in the perfect cell, on an atom, so that state might gain up to some tenths of an eV by relaxing.", "No run was made at a negative charge, since the search stops where PBEsol shows no level of the defect's own for more electrons, so such a state isn't ruled out."]}, "run_times": {"this_property": ["Our DFT code, r²SCAN DFPT permittivity and Born charges with their ground state (16 atoms, 96 k-points, 504-point k-mesh for the density and further k-points of its own for the field's response): 3.9 min on 16 vCPUs (AMD EPYC).", "Our DFT code, RPA@r²SCAN dielectric matrix at one q-point with its ground state (16 atoms, 2 k-points, 1,248 empty bands, 150 eV screening cutoff): 22 s on 16 vCPUs (AMD EPYC).", "Our DFT code, DD-RSH-CAM single point (16 atoms, 54 k-points): 2.1 min on 16 vCPUs (Intel Xeon).", "Our DFT code, DD-RSH-CAM's screened stand-in single point with band energies (16 atoms, 54 k-points, bands at 3 k-points): 4.5 min on 16 vCPUs (Intel Xeon).", "Our DFT code, r²SCAN single point (16 atoms, 36 k-points): 16 s on 4 vCPUs (Intel Xeon Platinum 8488C).", "Our DFT code, HSE06 single point with band energies (16 atoms, 54 k-points, bands at 3 k-points): 4.8 min on 16 vCPUs (Intel Xeon).", "Our DFT code, r²SCAN single point with band energies (16 atoms, 64 k-points, bands at 4 k-points): 5 s on 16 vCPUs (AMD EPYC).", "Our DFT code, r²SCAN DFPT Γ-point phonons, permittivity and Born charges with their ground state (16 atoms, 96 k-points, 504-point k-mesh for the density and further k-points of its own for the field's response): 4.5 min on 16 vCPUs (AMD EPYC).", "pydefect, finite-size charge corrections, 3 runs: 2 s each on 4 vCPUs (Intel Xeon), summing to 6 s.", "Its runs, timed or not, include those on the perfect crystal, and the semilocal search for the defect's structures."]}}